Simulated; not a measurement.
{"material": "amorphous SiO₂/largely crystalline HfO₂ with an oxide layer of 50% Al and 50% In", "family": "dipole layers between amorphous silica and largely crystalline hafnia", "design": {"dopant": "Al", "codopant": "In", "share": 50}, "added_cations_1e14_per_cm2": {"Al": 3.63, "In": 3.63}, "method": "Learned potentials made this structure. NEP89 quenched the two films, and PET-MAD relaxed them, and then, with every mass set to 25 u, melted the middle of the stack at 5000 K, held it at 3200 K for 4.5 ps, cooled it to 1400 K in 9 ps and then to 100 K, and relaxed it. r²SCAN at 500 eV (PAW, Γ point, dipole correction) then relaxed it for up to 12 steps, towards 0.12 eV/Å. Atoms tagged 0 stayed where the potentials put them, and those tagged 2 moved as one body. The undoped stacks' and crystalline oxides' values were calculated beforehand in the DFT code, with the same PAW files. A threshold shift is the vacuum step of a blank, which is the same stack with a layer of HfO₂, less this stack's.", "check_against_measurements": "This method missed its check: for six elements, differences between mean shifts were 0.32 V off, where 0.25 was allowed and predicting no change gives 0.44. That supports a large change's direction, and not its size. The other quantities are unchecked. Measured with Al alone, in other stacks: +40 mV for each 10¹⁴/cm² (Suarez-Segovia et al., IEEE Electron Device Letters), and +0.12 V for 0.56 nm of its oxide (Zheng et al., IEEE Transactions on Electron Devices, 2022). No measured shift was compared for In.", "limits": "There is no silicon channel, gate metal or fixed charge, and the layer was put at the interface by hand. The potentials have no explicit long-range electrostatics. PET-MAD's energies favour large dipoles more than r²SCAN's do, so it probably exaggerates differences between layers. The slab's free faces can set its gap. The melt's height is fixed by an assumed volume for each oxide, which the added thickness mostly repeats.", "note": "This is one small glass. Its step scatters from glass to glass by 0.6 to 1.2 V, depending on the layer, so only the mean of many is a prediction. A state's shares are as the DFT code divides it among the atoms, and another division would give other shares.", "zero_of_the_shifts": "The blank only adds HfO₂ to HfO₂, which should shift nothing, yet its vacuum step lies 0.26 ± 0.05 V from that of the stack with no layer, for an unknown cause. So the zero of these shifts is unsure by about that much, and those from the blank were mostly more negative than the measured ones.", "threshold_shift_of_all_cells_V": {"mean": 0.037, "standard_error": 0.075, "cells": 128, "mean_from_the_stack_with_no_layer": 0.302}, "r2SCAN": {"vacuum_step_hafnia_less_silica_eV": -2.311, "slab_gap_eV": 3.355, "highest_filled_state_shares": {"Si": 0.02, "O": 0.96, "Hf": 0.0, "In": 0.01, "Al": 0.0}, "lowest_empty_state_shares": {"Si": 0.03, "O": 0.54, "Hf": 0.04, "In": 0.37, "Al": 0.02}, "threshold_shift_V": 0.379, "largest_force_left_eV_per_angstrom": 0.407, "dopants": {"Al": {"effective_coordination_number": 4.81, "oxygen_bond_angstrom": 1.832, "share_of_its_oxygens_on_Si": 0.07, "share_of_its_oxygens_on_Hf": 0.73}, "In": {"effective_coordination_number": 4.09, "oxygen_bond_angstrom": 2.096, "share_of_its_oxygens_on_Si": 0.38, "share_of_its_oxygens_on_Hf": 0.38}}, "Si_O_Si_bridges": 45, "oxygens_on_one_Si": 7, "O_O_bonds": 0}, "structure_from_the_learned_potentials": {"cell_angstrom": [10.5, 10.5, 29.0], "elements": "Si O O O O Si Si O O O Si O Si O O Si Si O Si Si O O O O O O O Si O O Si O O O O O O O Si O Si Si O O Si O Si O O O O Si O O O O Si O O O Si O O Si O O Si O O Si Si Si O Hf Hf O O O O O O O O Hf O Hf O O O O O Hf O Hf O Hf O O O O O Hf Hf O O Hf Hf O O O O O Hf Hf O O O O Hf Hf O O O O Hf Hf O O O O Hf Hf O O Hf Hf O Hf Hf O O O Hf O O O O O In O Al O O O Al O O In O Al In Al In O", "tags": "00000101101101110010101010110010110000110110010101101101111000011010010022122212111111222121212112212111221211122211112212211211122222211221221111111111111111111111", "positions_angstrom": [[2.89, 8.423, 5.908], [7.888, 6.806, 6.256], [8.286, 2.009, 7.235], [9.665, 8.575, 5.76], [4.387, 8.602, 5.333], [0.029, 3.866, 14.322], [6.776, 9.222, 8.79], [4.112, 3.21, 10.043], [1.004, 6.472, 12.657], [8.072, 8.752, 7.926], [1.006, 9.295, 11.136], [9.493, 3.28, 9.968], [1.938, 3.24, 6.975], [7.442, 0.068, 9.447], [8.834, 6.434, 12.853], [9.104, 4.863, 9.897], [1.843, 8.073, 8.449], [3.144, 2.26, 6.496], [10.099, 7.376, 12.742], [1.388, 6.0, 6.45], [6.313, 1.978, 10.665], [4.971, 0.527, 5.743], [3.219, 7.528, 13.97], [1.742, 9.541, 5.551], [7.778, 5.285, 10.776], [8.966, 5.626, 8.445], [10.384, 5.639, 10.549], [7.413, 5.934, 12.231], [0.643, 9.047, 7.908], [0.4, 2.81, 6.671], [10.394, 1.776, 10.289], [2.182, 4.626, 6.212], [4.536, 8.963, 12.14], [7.826, 0.717, 17.559], [7.006, 9.18, 5.498], [5.868, 2.868, 6.187], [1.496, 6.551, 7.982], [10.315, 5.756, 6.152], [3.339, 8.99, 13.24], [6.095, 8.424, 10.002], [8.16, 8.385, 6.332], [7.387, 0.769, 10.897], [7.566, 1.793, 14.551], [10.125, 0.452, 6.28], [8.85, 5.644, 6.821], [1.377, 2.428, 10.718], [0.329, 9.528, 6.37], [1.968, 9.318, 12.431], [4.987, 1.571, 8.247], [8.861, 1.323, 11.476], [1.854, 8.413, 10.024], [9.874, 1.693, 7.252], [0.458, 0.244, 10.821], [6.892, 10.086, 11.926], [2.157, 7.042, 5.473], [6.587, 7.341, 12.23], [6.025, 8.706, 11.613], [2.295, 4.743, 11.059], [10.134, 8.471, 11.577], [5.635, 9.435, 7.663], [4.702, 1.822, 6.654], [6.578, 3.609, 8.549], [3.113, 8.473, 7.525], [0.86, 5.115, 11.717], [0.099, 4.054, 12.661], [1.97, 3.516, 8.56], [2.486, 3.432, 10.089], [10.328, 1.296, 8.737], [8.047, 4.34, 6.357], [5.504, 2.627, 9.399], [7.188, 3.207, 7.079], [5.518, 9.542, 6.05], [3.581, 2.172, 21.84], [0.08, 0.701, 23.233], [1.619, 7.582, 18.06], [7.076, 2.171, 21.844], [5.325, 4.659, 23.609], [5.331, 7.1, 23.66], [4.341, 6.324, 18.703], [5.332, 9.908, 23.606], [8.897, 3.49, 19.998], [8.598, 7.719, 16.348], [8.726, 8.793, 20.017], [3.657, 10.211, 19.448], [9.113, 4.285, 14.98], [0.114, 4.937, 19.484], [0.077, 4.699, 21.652], [0.075, 7.423, 21.847], [0.085, 9.95, 21.648], [5.449, 0.903, 19.302], [1.833, 9.905, 23.603], [1.628, 6.81, 14.853], [3.578, 4.7, 21.654], [3.466, 4.85, 19.61], [0.078, 2.174, 21.846], [7.203, 4.718, 19.568], [5.534, 3.956, 16.145], [3.578, 7.42, 21.85], [8.826, 4.659, 23.608], [6.914, 8.805, 17.997], [7.082, 7.418, 21.841], [1.804, 2.239, 18.352], [8.75, 7.433, 18.484], [1.813, 3.512, 19.996], [1.832, 1.847, 23.656], [3.581, 0.701, 23.231], [5.233, 2.47, 17.793], [8.824, 7.103, 23.667], [8.902, 5.964, 19.892], [10.455, 6.368, 17.978], [6.878, 6.404, 18.576], [3.584, 9.945, 21.649], [7.079, 5.953, 23.236], [8.827, 3.289, 22.135], [3.403, 1.074, 17.742], [5.631, 1.271, 16.32], [9.079, 10.25, 15.246], [1.188, 4.856, 14.886], [7.077, 0.703, 23.235], [8.828, 8.539, 22.132], [5.325, 8.794, 19.974], [1.826, 4.655, 23.608], [8.832, 9.912, 23.6], [0.197, 1.039, 17.975], [8.992, 2.2, 18.346], [1.828, 8.536, 22.132], [0.12, 3.525, 18.019], [1.876, 8.822, 19.795], [5.518, 7.284, 16.502], [5.326, 1.852, 23.662], [5.327, 3.291, 22.134], [5.331, 8.537, 22.133], [1.822, 7.098, 23.662], [7.079, 9.949, 21.651], [0.074, 5.951, 23.238], [7.135, 10.226, 19.446], [3.858, 8.917, 17.851], [1.829, 3.289, 22.132], [3.575, 5.951, 23.239], [1.832, 6.066, 19.57], [8.826, 1.852, 23.662], [7.079, 4.696, 21.653], [0.13, 10.195, 19.546], [5.319, 3.806, 19.919], [3.466, 3.652, 17.927], [8.864, 0.845, 19.849], [6.405, 9.582, 15.357], [1.918, 0.848, 19.819], [4.421, 5.565, 16.574], [2.582, 6.379, 16.627], [7.317, 0.549, 15.808], [3.485, 10.129, 14.358], [10.38, 7.961, 14.218], [6.623, 4.92, 13.17], [9.938, 8.792, 15.782], [10.328, 8.867, 18.091], [7.194, 3.279, 18.097], [4.383, 10.082, 16.118], [0.28, 2.268, 14.492], [6.938, 8.22, 16.233], [9.341, 1.124, 13.662], [5.417, 7.712, 18.405], [7.146, 3.813, 14.77], [1.152, 8.34, 16.172]]}, "structure_after_r2SCAN": {"cell_angstrom": [10.5, 10.5, 29.0], "elements": "Si O O O O Si Si O O O Si O Si O O Si Si O Si Si O O O O O O O Si O O Si O O O O O O O Si O Si Si O O Si O Si O O O O Si O O O O Si O O O Si O O Si O O Si O O Si Si Si O Hf Hf O O O O O O O O Hf O Hf O O O O O Hf O Hf O Hf O O O O O Hf Hf O O Hf Hf O O O O O Hf Hf O O O O Hf Hf O O O O Hf Hf O O O O Hf Hf O O Hf Hf O Hf Hf O O O Hf O O O O O In O Al O O O Al O O In O Al In Al In O", "tags": "00000101101101110010101010110010110000110110010101101101111000011010010022122212111111222121212112212111221211122211112212211211122222211221221111111111111111111111", "positions_angstrom": [[2.89, 8.423, 5.908], [7.888, 6.806, 6.256], [8.286, 2.009, 7.235], [9.665, 8.575, 5.76], [4.387, 8.602, 5.333], [0.586, 3.685, 14.274], [6.776, 9.222, 8.79], [4.123, 3.135, 10.047], [1.284, 6.405, 12.581], [8.072, 8.752, 7.926], [1.19, 9.322, 11.228], [9.528, 3.398, 9.854], [1.938, 3.24, 6.975], [7.356, 0.134, 9.353], [9.092, 6.53, 13.016], [9.184, 4.968, 9.901], [1.843, 8.073, 8.449], [3.144, 2.26, 6.496], [10.442, 7.344, 12.842], [1.388, 6.0, 6.45], [6.339, 1.994, 10.674], [4.971, 0.527, 5.743], [3.686, 7.459, 13.65], [1.742, 9.541, 5.551], [7.952, 5.411, 10.88], [8.966, 5.626, 8.445], [10.508, 5.662, 10.55], [7.674, 6.038, 12.354], [0.643, 9.047, 7.908], [0.4, 2.81, 6.671], [10.306, 1.92, 10.229], [2.182, 4.626, 6.212], [4.786, 9.111, 11.955], [8.676, 0.749, 17.215], [7.006, 9.18, 5.498], [5.868, 2.868, 6.187], [1.496, 6.551, 7.982], [10.315, 5.756, 6.152], [3.688, 9.006, 13.128], [6.313, 8.329, 10.013], [8.16, 8.385, 6.332], [7.468, 0.82, 10.804], [8.402, 1.615, 14.064], [10.125, 0.452, 6.28], [8.85, 5.644, 6.821], [1.323, 2.452, 10.682], [0.329, 9.528, 6.37], [2.249, 9.359, 12.448], [4.987, 1.571, 8.247], [8.948, 1.433, 11.185], [1.919, 8.506, 10.009], [9.874, 1.693, 7.252], [0.524, 0.303, 11.191], [7.179, 10.088, 11.85], [2.157, 7.042, 5.473], [6.8, 7.411, 12.351], [6.288, 8.727, 11.589], [2.4, 4.683, 11.031], [10.369, 8.459, 11.703], [5.635, 9.435, 7.663], [4.702, 1.822, 6.654], [6.578, 3.609, 8.549], [3.113, 8.473, 7.525], [0.983, 5.068, 11.684], [0.192, 4.066, 12.684], [1.97, 3.516, 8.56], [2.514, 3.382, 10.062], [10.328, 1.296, 8.737], [8.047, 4.34, 6.357], [5.526, 2.608, 9.394], [7.188, 3.207, 7.079], [5.518, 9.542, 6.05], [4.479, 2.186, 21.524], [0.978, 0.716, 22.917], [2.64, 7.533, 17.767], [7.974, 2.185, 21.528], [6.223, 4.673, 23.293], [6.229, 7.114, 23.344], [5.126, 6.341, 18.336], [6.23, 9.922, 23.29], [9.803, 3.48, 19.66], [9.407, 7.638, 16.151], [9.628, 8.811, 19.718], [4.544, 10.197, 19.137], [9.777, 3.886, 15.223], [1.011, 4.947, 19.178], [0.975, 4.714, 21.336], [0.973, 7.437, 21.531], [0.983, 9.965, 21.332], [6.334, 0.88, 19.013], [2.731, 9.92, 23.288], [2.221, 6.676, 14.658], [4.476, 4.714, 21.338], [4.362, 4.829, 19.292], [0.976, 2.188, 21.53], [8.089, 4.702, 19.265], [6.35, 3.885, 15.927], [4.476, 7.435, 21.534], [9.724, 4.673, 23.292], [7.746, 8.825, 17.691], [7.981, 7.433, 21.525], [2.704, 2.231, 18.052], [9.592, 7.428, 18.218], [2.713, 3.505, 19.7], [2.73, 1.861, 23.34], [4.479, 0.715, 22.915], [6.111, 2.442, 17.467], [9.722, 7.118, 23.351], [9.777, 5.934, 19.578], [11.373, 6.452, 17.748], [7.688, 6.44, 18.394], [4.482, 9.96, 21.333], [7.977, 5.967, 22.92], [9.725, 3.303, 21.819], [4.302, 1.035, 17.438], [6.5, 1.268, 15.955], [9.896, 10.188, 15.013], [1.751, 4.724, 14.691], [7.975, 0.718, 22.919], [9.726, 8.553, 21.816], [6.177, 8.771, 19.67], [2.724, 4.67, 23.292], [9.73, 9.926, 23.284], [1.091, 1.055, 17.637], [9.885, 2.247, 17.946], [2.726, 8.551, 21.816], [1.052, 3.551, 17.714], [2.72, 8.818, 19.46], [6.384, 7.241, 16.219], [6.224, 1.866, 23.346], [6.225, 3.305, 21.818], [6.229, 8.551, 21.817], [2.72, 7.112, 23.346], [7.977, 9.963, 21.335], [0.972, 5.966, 22.922], [8.036, 10.264, 19.101], [4.703, 8.883, 17.545], [2.727, 3.303, 21.816], [4.473, 5.965, 22.924], [2.733, 6.045, 19.308], [9.724, 1.866, 23.346], [7.978, 4.711, 21.337], [0.988, 10.215, 19.196], [6.207, 3.822, 19.63], [4.344, 3.605, 17.65], [9.754, 0.876, 19.475], [7.216, 9.536, 15.056], [2.799, 0.841, 19.506], [5.277, 5.544, 16.172], [3.395, 6.234, 16.304], [8.194, 0.494, 15.448], [3.935, 10.057, 14.302], [11.01, 7.874, 14.237], [7.0, 4.979, 13.339], [10.789, 8.83, 15.776], [11.037, 8.983, 17.674], [8.054, 3.273, 17.809], [5.236, 10.088, 15.808], [1.031, 2.146, 14.187], [7.786, 8.185, 15.934], [10.248, 0.858, 13.252], [6.268, 7.698, 18.108], [7.876, 3.562, 14.506], [2.041, 8.285, 15.959]]}, "run_times": ["melt and quench of 2 cells with the learned potential PET-MAD, 64 runs (164 atoms): 1,983 to 5,738 s each on 4 vCPUs (AMD EPYC, Intel Xeon).", "r²SCAN relaxation, 128 runs (164 atoms): 97 to 1,461 s each on 16 vCPUs (AMD EPYC, Intel Xeon).", "HSE06 single point, 4 runs (164 atoms): 412 to 609 s each on 16 vCPUs (AMD EPYC)."]}